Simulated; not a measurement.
{"title": "AsH₃(g) → AsH₂* + H*, at two bonded surface atoms (bare Ge and bare Ge) on otherwise H-covered Si(110)", "sort": "dissociative adsorption", "process": "epitaxy on Si from the vapour, or its doping, pretreatment or contamination", "equation": "AsH₃(g) → AsH₂* + H*", "surface": "H-covered Si(110): unreconstructed. Each dangling bond bears H, except at the reacting site. The site is two bonded surface atoms (Ge and Ge), which are bare. What it costs to uncover a site isn't counted. In the equation, * marks a group on the surface.", "molecules": ["arsine"], "series": [{"series": "dissociative adsorption, as the site's atoms change (reaction: AsH₃(g) → AsH₂* + H*; crystal: Si; face: (110); cover of the other sites: H; site: two bonded surface atoms)", "what_changes": "the site's atoms", "here": "at two bonded surface atoms (bare Ge and bare Ge)"}, {"series": "dissociative adsorption, as the face changes (reaction: AsH₃(g) → AsH₂* + H*; crystal: Si; cover of the other sites: H; site's atoms: Ge and Ge)", "what_changes": "the face", "here": "(110), at two bonded surface atoms (bare Ge and bare Ge)"}, {"series": "dissociative adsorption, as the reaction changes (crystal: Si; face: (110); cover of the other sites: H; at two bonded surface atoms (bare Ge and bare Ge))", "what_changes": "the reaction", "here": "AsH₃(g) → AsH₂* + H*"}], "method": {"slab": "The slab has 5 atomic layers, and was built at the bulk's r²SCAN+rVV10 lattice constants. Its lowest layer is held, as is the underside's ending of H. The top's reconstruction and cover were chosen, and weren't tested against others. For this record DFT relaxed all but the 24 held atoms of the slab's 82 (Ge₂Si₅₈H₂₂), in a periodic cell of 11.53 by 10.87 Å at 90° (1.25 nm²) that is 25 Å high.", "dft": "Plane-wave PAW DFT in our DFT code, with a cutoff of 510 eV (around which the plane waves fade out), a 2×2 mesh of k-points shifted from Γ by 0.5 and 0.5 of a step, Gaussian smearing of 0.02 eV and a dipole correction. Each gas is one molecule in a box, at the same cutoff. Structures were converged on r²SCAN+rVV10's own forces, to 0.03 eV/Å unless a doubt says otherwise, by our optimiser, in which a learned potential only chooses the next point. Each energy is then a single point with a search for lower electronic states, magnetic ones included. The values in HSE06-D3(BJ), rev-vdW-DF2 and RPBE are such single points on r²SCAN+rVV10's structures, and not those methods' own minima or saddles. RPBE has no dispersion term, so can put a state that dispersion binds, as it does a large adsorbed molecule, far too high.", "search": "Paths were searched with the potential PET-MAD (PET-MAD-S 1.6, learned from r²SCAN without spin), with D3(BJ) added. From 2 choices of reacting atoms it relaxed 112 poses with the bonds half made, tried to climb from 16 of them to saddles, and drove the bonds from 10 other starts, and found 25 paths, repeats included. 3 of the lowest paths were then tried in DFT. The record gives one that runs downhill from the gas if there is one, and otherwise the lowest, preferring those without side reactions. Each saddle has a negative curvature in DFT, and was followed down on both sides. A lower path, or another reaction altogether, may exist. Any barrier between the gas and the path's start wasn't searched for in DFT.", "clusters": "A value “on a cluster” is the slab's in HSE06-D3(BJ), plus the named method's less HSE06-D3(BJ)'s on H15AsGe2Si4, which is cut from each structure around the reacting atoms, with H on its 10 cut bonds. A gas is its own cluster. Those runs are our DFT code's, all-electron and scalar-relativistic, with the functionals in x2c-TZVPPall with added diffuse functions, and with no counterpoise correction. CCSD(T) is on restricted Hartree–Fock orbitals, with a frozen core and frozen natural orbitals, in x2c-TZVPPall, and MP2 adds the step to x2c-QZVPPall with diffuse functions, without extrapolating. Whatever the cluster leaves out, such as most of a molecule's binding by dispersion, stays the hybrid's. As a test of the cut, the change from r²SCAN+rVV10 to HSE06-D3(BJ) in the barrier differs by 0.02 eV between cluster and slab, or 4% of that value.", "zero_point_terms": "They are harmonic, from the vibrations of 12 atoms at and around the reacting bonds, with all the others held. Each is for r²SCAN+rVV10's own states, and needn't suit a method whose value is between others.", "warnings": "The optimiser's points go through the program's interface for dynamics, which can warn of a trajectory's energy whenever the search jumps to an unrelated structure. A real change of electronic state at a given structure shows against its single point, and is then listed as a doubt."}, "known_errors": ["This sort of step missed our check against measurements. Against 3 measured activation energies of hydrides' and HCl's sticking on Si(001) and Ge(001), with zero-point terms added and the lowest of our mechanisms for each, r²SCAN+rVV10 was off by 0.33 eV on average (98% of their mean size), and too low in each. On the same structures the error was 0.26 eV (77%) in HSE06-D3(BJ), 0.21 eV (62%) in rev-vdW-DF2, 0.19 eV (57%) in RPBE. An apparent activation energy of sticking is only a rough measure of the saddle's energy from the gas.", "In 94 random steps of this kind, a second search with two to four times the tries found a path more than 0.1 eV lower, or one with no barrier, in 6, where barriers averaged 1.0 eV. Six slower ones hadn't ended, and neither search can find a mechanism that wasn't among its routes.", "On our structures, mostly of non-metals, VASP's single points repeated 133 of r²SCAN+rVV10's barriers to 0.008 eV on average (1% of their mean size), and 159 reaction energies to 0.012 eV (1%). A finer k-mesh moved such values by under 0.01 eV on average (under 1%), and by 0.17 eV at most.", "Energies are electronic ones, extrapolated to no smearing, with no zero-point, thermal or entropy terms and no spin–orbit coupling. They hold for this slab and coverage, and the slab's size wasn't varied for this case."], "reacting_bonds": {"site_and_mechanism": "AsH₂ goes to a surface Ge atom and H to the other", "bonds_to_form": ["As83–Ge5", "H84–Ge2"], "bonds_to_break": ["As83–H84"]}, "outcome": "One saddle was found on the path.", "values": [{"quantity": "barrier", "definition": "The energy of the saddle less that of the path's start.", "eV": {"r²SCAN+rVV10": 0.61, "CCSD(T) on a cluster": 0.78, "HSE06-D3(BJ)": 0.7, "rev-vdW-DF2": 0.64, "RPBE": 0.63, "ωB97M-V on a cluster": 0.93}, "agreement": "The slab's 3 methods with dispersion span 0.09 eV, or 15% of r²SCAN+rVV10's value.", "zero_point_term_to_add_eV": {"r²SCAN+rVV10": -0.1}}, {"quantity": "saddle's energy from the gas", "definition": "The energy of the saddle less that of the reactants apart. It's negative where the saddle lies below the gas's level.", "eV": {"r²SCAN+rVV10": -0.07, "CCSD(T) on a cluster": 0.05, "HSE06-D3(BJ)": -0.15, "rev-vdW-DF2": 0.1, "RPBE": 0.62, "ωB97M-V on a cluster": 0.17}, "agreement": "The slab's 3 methods with dispersion disagree on the sign, and span 0.25 eV. RPBE, without dispersion, has the opposite sign to r²SCAN+rVV10. CCSD(T) on a cluster has the opposite sign to r²SCAN+rVV10. ωB97M-V on a cluster has the opposite sign to r²SCAN+rVV10.", "zero_point_term_to_add_eV": {"r²SCAN+rVV10": -0.03}}, {"quantity": "reverse barrier", "definition": "The energy of the saddle less that of the path's end.", "eV": {"r²SCAN+rVV10": 1.85, "CCSD(T) on a cluster": 2.09, "HSE06-D3(BJ)": 1.88, "rev-vdW-DF2": 1.69, "RPBE": 1.69, "ωB97M-V on a cluster": 2.17}, "agreement": "The slab's 3 methods with dispersion span 0.19 eV, or 10% of r²SCAN+rVV10's value.", "zero_point_term_to_add_eV": {"r²SCAN+rVV10": -0.09}}, {"quantity": "adsorption energy", "definition": "The energy of the path's start less that of the reactants apart. It's negative where the gas binds. In that state Ge5–As83 formed already, though none of the step's bonds has parted. Only places near the reacting sites were searched.", "eV": {"r²SCAN+rVV10": -0.68, "CCSD(T) on a cluster": -0.73, "HSE06-D3(BJ)": -0.86, "rev-vdW-DF2": -0.54, "RPBE": -0.02, "ωB97M-V on a cluster": -0.76}, "agreement": "The slab's 3 methods with dispersion agree on the sign, and span 0.32 eV, or 47% of r²SCAN+rVV10's value.", "zero_point_term_to_add_eV": {"r²SCAN+rVV10": 0.07}}, {"quantity": "reaction energy", "definition": "The energy of the path's end less that of the reactants apart. It's negative where the step releases energy. The product is the minimum in which this path ends, and may not be the lowest.", "eV": {"r²SCAN+rVV10": -1.91, "CCSD(T) on a cluster": -2.03, "HSE06-D3(BJ)": -2.03, "rev-vdW-DF2": -1.58, "RPBE": -1.07, "ωB97M-V on a cluster": -2.0}, "agreement": "The slab's 3 methods with dispersion agree on the sign, and span 0.45 eV, or 24% of r²SCAN+rVV10's value. RPBE, without dispersion, has the same sign as r²SCAN+rVV10.", "zero_point_term_to_add_eV": {"r²SCAN+rVV10": 0.06}}, {"quantity": "reaction energy to the lowest product found", "definition": "The same equation's energy, to the lowest product of a separate search over sites and conformers, which a learned potential proposed and DFT relaxed. No path to that product was calculated. This case's series take this value. Its route or site, before it relaxed: AsH₂ goes to a surface Ge atom and H to the other. In it Ge2 is bonded to H84, Si4, Si14 and Ge5; Ge5 is bonded to Si3, Si17, Ge2 and As83; As83 is bonded to H86, H85 and Ge5; H84 is bonded to Ge2.", "eV": {"r²SCAN+rVV10": -1.98, "HSE06-D3(BJ)": -2.11, "rev-vdW-DF2": -1.66, "RPBE": -1.15}, "agreement": "The slab's 3 methods with dispersion agree on the sign, and span 0.45 eV, or 23% of r²SCAN+rVV10's value. RPBE, without dispersion, has the same sign as r²SCAN+rVV10."}], "rate_constants": {"about": "log₁₀ of rates in s⁻¹ over one saddle at one site, by harmonic transition-state theory. Each takes its method's energies, and r²SCAN+rVV10's quantum vibrations of the atoms that the zero-point terms cover, with those under 50 cm⁻¹ raised to that. The spread is that of the methods with dispersion. It isn't the whole error, since tunnelling, other paths, anharmonic motion and the other atoms' entropy are left out. None is given where a barrier is too low for the theory, or from a molecule that the method binds by under 3kT. They haven't been checked against measurements, and aren't rates of growth or etching.", "tables": [{"of": "From the gas over the saddle. It's for a free site and an ideal gas at 1 Torr, and holds while adsorbed molecules mostly desorb again. None is given where they would mostly fill the site.", "rates": [{"celsius": 400, "log10_per_second": {"r²SCAN+rVV10": 2.6, "CCSD(T) on a cluster": 1.7, "HSE06-D3(BJ)": 3.3, "rev-vdW-DF2": 1.4, "RPBE": -2.5, "ωB97M-V on a cluster": 0.9}, "spread_in_decades": 2.4}, {"celsius": 600, "log10_per_second": {"r²SCAN+rVV10": 2.6, "CCSD(T) on a cluster": 1.9, "HSE06-D3(BJ)": 3.1, "rev-vdW-DF2": 1.7, "RPBE": -1.3, "ωB97M-V on a cluster": 1.3}, "spread_in_decades": 1.8}, {"celsius": 800, "log10_per_second": {"r²SCAN+rVV10": 2.7, "CCSD(T) on a cluster": 2.1, "HSE06-D3(BJ)": 3.1, "rev-vdW-DF2": 1.9, "RPBE": -0.5, "ωB97M-V on a cluster": 1.6}, "spread_in_decades": 1.5}, {"celsius": 1000, "log10_per_second": {"r²SCAN+rVV10": 2.8, "CCSD(T) on a cluster": 2.3, "HSE06-D3(BJ)": 3.1, "rev-vdW-DF2": 2.1, "RPBE": 0.1, "ωB97M-V on a cluster": 1.8}, "spread_in_decades": 1.3}]}, {"of": "From the path's start over the saddle. The molecule can desorb instead, so this doesn't rank gases by how readily they react.", "rates": [{"celsius": 400, "log10_per_second": {"r²SCAN+rVV10": 8.5, "CCSD(T) on a cluster": 7.3, "HSE06-D3(BJ)": 7.9, "rev-vdW-DF2": 8.3, "RPBE": null, "ωB97M-V on a cluster": 6.2}, "spread_in_decades": 2.3}, {"celsius": 600, "log10_per_second": {"r²SCAN+rVV10": 9.5, "CCSD(T) on a cluster": 8.5, "HSE06-D3(BJ)": 9.0, "rev-vdW-DF2": 9.3, "RPBE": null, "ωB97M-V on a cluster": 7.6}, "spread_in_decades": 1.9}, {"celsius": 800, "log10_per_second": {"r²SCAN+rVV10": 10.1, "CCSD(T) on a cluster": 9.3, "HSE06-D3(BJ)": 9.7, "rev-vdW-DF2": 9.9, "RPBE": null, "ωB97M-V on a cluster": 8.6}, "spread_in_decades": 1.5}, {"celsius": 1000, "log10_per_second": {"r²SCAN+rVV10": 10.5, "CCSD(T) on a cluster": 9.8, "HSE06-D3(BJ)": 10.1, "rev-vdW-DF2": 10.4, "RPBE": null, "ωB97M-V on a cluster": 9.2}, "spread_in_decades": 1.3}]}, {"of": "Backwards from the path's end over the saddle.", "rates": [{"celsius": 400, "log10_per_second": {"r²SCAN+rVV10": -0.1, "CCSD(T) on a cluster": -1.9, "HSE06-D3(BJ)": -0.3, "rev-vdW-DF2": 1.1, "RPBE": 1.1, "ωB97M-V on a cluster": -2.5}, "spread_in_decades": 3.6}, {"celsius": 600, "log10_per_second": {"r²SCAN+rVV10": 3.0, "CCSD(T) on a cluster": 1.6, "HSE06-D3(BJ)": 2.8, "rev-vdW-DF2": 3.9, "RPBE": 3.9, "ωB97M-V on a cluster": 1.1}, "spread_in_decades": 2.8}, {"celsius": 800, "log10_per_second": {"r²SCAN+rVV10": 4.9, "CCSD(T) on a cluster": 3.8, "HSE06-D3(BJ)": 4.8, "rev-vdW-DF2": 5.7, "RPBE": 5.7, "ωB97M-V on a cluster": 3.4}, "spread_in_decades": 2.3}, {"celsius": 1000, "log10_per_second": {"r²SCAN+rVV10": 6.3, "CCSD(T) on a cluster": 5.3, "HSE06-D3(BJ)": 6.1, "rev-vdW-DF2": 6.9, "RPBE": 6.9, "ωB97M-V on a cluster": 5.0}, "spread_in_decades": 1.9}]}]}, "states": {"about": "All of these are r²SCAN+rVV10's, unless a key names another method. An atom's number is its place in the cell, and a bonded neighbour is any atom within about 1.3 times the sum of the covalent radii, which at a saddle can be a mere contact. Energies count from the surface before the step, with any arriving gas far away. An imaginary wavenumber is from DFT's curvature along a direction that the optimiser's model gave, so its size is a lower limit. Stiff vibrations are the harmonic ones above 1300 cm⁻¹, of the atoms around the reacting bonds alone. Bader's charges are left out where their basins were doubtful, and on a slab with covalent bonds between like atoms, where their signs can mislead. Löwdin's are on another scale, and are too positive by the electrons that their orbitals miss, as their mean shows. A slab's gap and edges are those of the whole thin slab at its k-points, surface states and underside included, so they aren't the material's own. Those points omit Γ, so they can overstate even the slab's gap, and serve only to compare states. Where a molecule has no bound empty level, its LUMO is a state of its box. The dipole is the whole cell's, and is positive where its positive end is on top.", "in_order": [{"state": "the surface before the step", "is": "a minimum", "stiff_vibrations_per_cm": [2131, 2157], "bonded_neighbours_Å": {"Ge2": "Ge5 2.40, Si4 2.44, Si14 2.52", "Ge5": "Si3 2.38, Si17 2.38, Ge2 2.40"}, "loewdin_charges_e": {"Ge2": -0.13, "Ge5": 0.16, "mean of all atoms": 0.04}, "gap_eV": {"r²SCAN+rVV10": 1.15, "HSE06-D3(BJ)": 1.58}, "band_edges_from_the_vacuum_eV": {"r²SCAN+rVV10": {"highest_filled": -5.23, "lowest_empty": -4.08}, "HSE06-D3(BJ)": {"highest_filled": -5.43, "lowest_empty": -3.86}}, "dipole_e_Å": -0.05}, {"state": "the arriving gas", "is": "a molecule of AsH₃", "lengths_Å": {"As83–H84": 1.52}, "stiff_vibrations_per_cm": [2189, 2204, 2204], "bonded_neighbours_Å": {"As83": "H86 1.52, H85 1.52, H84 1.52", "H84": "As83 1.52"}, "loewdin_charges_e": {"As83": 0.09, "H84": 0.03, "mean of all atoms": 0.04}, "homo_lumo_gap_eV": {"r²SCAN+rVV10": 6.79, "HSE06-D3(BJ)": 6.85}}, {"state": "the path's start", "is": "a minimum", "energy_eV": -0.68, "lengths_Å": {"As83–Ge5": 2.57, "H84–Ge2": 3.62, "As83–H84": 1.5}, "stiff_vibrations_per_cm": [2104, 2134, 2228, 2257, 2265], "bonded_neighbours_Å": {"Ge2": "Si4 2.43, Si14 2.46, Ge5 2.46", "Ge5": "Si3 2.39, Si17 2.40, Ge2 2.46, As83 2.57", "As83": "H85 1.50, H86 1.50, H84 1.50, Ge5 2.57", "H84": "As83 1.50"}, "loewdin_charges_e": {"Ge2": -0.22, "Ge5": 0.05, "As83": 0.39, "H84": 0.06, "mean of all atoms": 0.04}, "gap_eV": {"r²SCAN+rVV10": 1.84, "HSE06-D3(BJ)": 2.24}, "dipole_e_Å": 0.39}, {"state": "the saddle", "is": "a saddle", "energy_eV": -0.07, "lengths_Å": {"As83–Ge5": 2.46, "H84–Ge2": 2.02, "As83–H84": 1.71}, "angles_deg": {"H84–As83–Ge5": 80, "As83–H84–Ge2": 118}, "imaginary_wavenumber_per_cm": 839, "stiff_vibrations_per_cm": [2102, 2118, 2136, 2255], "bonded_neighbours_Å": {"Ge2": "Si4 2.41, Si14 2.42, Ge5 2.46", "Ge5": "Si17 2.36, Si3 2.37, Ge2 2.46, As83 2.46", "As83": "H85 1.50, H86 1.52, H84 1.71, Ge5 2.46", "H84": "As83 1.71"}, "loewdin_charges_e": {"Ge2": -0.21, "Ge5": 0.01, "As83": 0.26, "H84": 0.06, "mean of all atoms": 0.04}, "gap_eV": {"r²SCAN+rVV10": 1.93, "HSE06-D3(BJ)": 2.33}, "dipole_e_Å": 0.25}, {"state": "the path's end", "is": "a minimum", "energy_eV": -1.91, "lengths_Å": {"As83–Ge5": 2.46, "H84–Ge2": 1.54, "As83–H84": 3.91}, "stiff_vibrations_per_cm": [2050, 2149, 2150, 2165, 2208], "bonded_neighbours_Å": {"Ge2": "H84 1.54, Si4 2.37, Si14 2.38, Ge5 2.42", "Ge5": "Si3 2.37, Si17 2.40, Ge2 2.42, As83 2.46", "As83": "H86 1.51, H85 1.52, Ge5 2.46", "H84": "Ge2 1.54"}, "loewdin_charges_e": {"Ge2": 0.03, "Ge5": 0.02, "As83": 0.05, "H84": -0.02, "mean of all atoms": 0.04}, "gap_eV": {"r²SCAN+rVV10": 2.04, "HSE06-D3(BJ)": 2.47}, "dipole_e_Å": -0.04}]}, "structures": {"about": "Positions in Å of the reacting groups and the atoms that hold them, with the vacuum along +z. The slab is periodic in its plane, so two bonded atoms may be printed a cell apart. The minima and saddles are r²SCAN+rVV10's.", "the path's start": "Ge2 3.75 1.03 15.31; Si3 7.73 1.32 14.84; Si4 1.99 2.66 14.89; Ge5 5.64 2.48 14.69; Si14 3.84 0.05 13.06; Si17 5.76 4.12 12.95; As83 5.97 3.70 16.93; H84 5.25 2.93 18.00; H85 5.51 5.09 17.27; H86 7.34 3.73 17.54", "the saddle": "Ge2 3.79 1.13 15.15; Si3 7.73 1.33 14.84; Si4 1.97 2.68 14.88; Ge5 5.72 2.58 14.68; Si14 3.83 -0.02 13.02; Si17 5.77 4.17 12.93; As83 5.43 3.09 17.07; H84 4.54 1.64 16.96; H85 4.41 4.16 17.31; H86 6.51 3.56 18.04", "the path's end": "Ge2 3.81 1.32 14.90; Si3 7.72 1.32 14.87; Si4 1.89 2.72 14.89; Ge5 5.79 2.70 14.96; Si14 3.84 -0.04 12.94; Si17 5.77 4.11 13.01; As83 5.78 3.61 17.24; H84 3.79 0.43 16.15; H85 4.26 3.73 17.24; H86 5.92 5.07 16.84"}, "run_times": ["relaxations with the learned potential PET-MAD and D3(BJ) (82 atoms): 38 s on 8 vCPUs (Intel Xeon).", "search for the step's paths with the learned potential PET-MAD and D3(BJ) (86 atoms): 827 s on 16 vCPUs (AMD EPYC).", "r²SCAN+rVV10 relaxation in our DFT code, with the learned potential PET-MAD choosing the steps, 7 runs (82 to 86 atoms): 29 to 92 s each on 16 vCPUs (AMD EPYC).", "r²SCAN+rVV10 single point in our DFT code, with a search for lower electronic states, 10 runs (82 to 86 atoms): 49 to 104 s each on 16 vCPUs (AMD EPYC, Intel Xeon).", "r²SCAN+rVV10 relaxation of a molecule in our DFT code, with the learned potential PET-MAD choosing the steps (4 atoms): 14 s on 8 vCPUs (AMD EPYC).", "r²SCAN+rVV10 single point of a molecule in our DFT code, with a search for lower electronic states (4 atoms): 15 s on 8 vCPUs (AMD EPYC).", "r²SCAN+rVV10 search for saddles and their ends in our DFT code, with the learned potential PET-MAD choosing the steps (86 atoms): 1,320 s on 16 vCPUs (Intel Xeon).", "search for the lowest product with the learned potential PET-MAD and D3(BJ) (86 atoms): 119 s on 16 vCPUs (Intel Xeon).", "rev-vdW-DF2 single point in our DFT code, with a search for lower electronic states, 2 runs (82 to 86 atoms): 45 to 58 s each on 16 vCPUs (AMD EPYC, Intel Xeon).", "RPBE single point in our DFT code, with a search for lower electronic states, 2 runs (82 to 86 atoms): 44 to 85 s each on 16 vCPUs (AMD EPYC, Intel Xeon).", "HSE06-D3(BJ) single point in our DFT code, with a search for lower electronic states (86 atoms): 15 s on one H100.", "ωB97M-V single point in our DFT code, with a search for lower electronic states (86 atoms): 50 s on one H100.", "rev-vdW-DF2 single point of a molecule in our DFT code, with a search for lower electronic states (4 atoms): 11 s on 8 vCPUs (AMD EPYC).", "RPBE single point of a molecule in our DFT code, with a search for lower electronic states (4 atoms): 7 s on 8 vCPUs (AMD EPYC).", "HSE06-D3(BJ) single point of a molecule in our DFT code, with a search for lower electronic states (4 atoms): 12 s on 8 vCPUs (AMD EPYC).", "HSE06-D3(BJ) single point in our DFT code, with a search for lower electronic states (82 atoms): 13 s on one H200.", "rev-vdW-DF2 single points on 3 structures in our DFT code, with a search for lower electronic states (86 atoms): 184 s on 16 vCPUs (AMD EPYC).", "RPBE single points on 3 structures in our DFT code, with a search for lower electronic states (86 atoms): 94 s on 16 vCPUs (AMD EPYC).", "HSE06-D3(BJ) single points on 3 structures in our DFT code, with a search for lower electronic states (86 atoms): 49 s on one H200.", "r²SCAN+rVV10 force constants by finite differences in our DFT code, 4 runs (82 to 86 atoms): 371 to 654 s each on 16 vCPUs (AMD EPYC).", "r²SCAN+rVV10 force constants by finite differences in our DFT code (4 atoms): 38 s on 8 vCPUs (AMD EPYC).", "single points of a molecule or a capped cluster in HSE06-D3(BJ), ωB97M-V, r²SCAN+rVV10, in a triple-zeta basis, in our DFT code, 5 runs (4 to 22 atoms): 3 to 40 s each on 8 vCPUs (AMD EPYC, Intel Xeon).", "CCSD(T) of a molecule or a capped cluster in a triple-zeta basis, with MP2 in a quadruple-zeta one, in our DFT code (18 atoms): 79 s on 16 vCPUs (AMD EPYC).", "CCSD(T) of a molecule or a capped cluster in a triple-zeta basis, with MP2 in a quadruple-zeta one, in our DFT code (4 atoms): 5 s on 8 vCPUs (AMD EPYC).", "CCSD(T) of a molecule or a capped cluster in a triple-zeta basis, with MP2 in a quadruple-zeta one, in our DFT code, 3 runs (22 atoms): 55 to 113 s each on 32 vCPUs (AMD EPYC, Intel Xeon)."]}